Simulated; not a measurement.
{"formula": "Cd2SnO4", "space_group": "Pbam", "property": "Seebeck coefficient against doping and temperature", "of": {"carriers": "electrons"}, "method": {"name": "Boltzmann equation at a constant relaxation time, on HSE06's bands with spin–orbit coupling, as our own script fitted them to its levels and r²SCAN's", "program": "The DFT code and BoltzTraP2 26.3.1", "known_error": "In our only tests with gaps over 1 eV in r²SCAN, on three oxides and TiCoSb, whose gaps reach 2.2 eV, it fell short of all 14 measured coefficients, typically by a third. Our checks add no k-points between the lines that a note describes, so a value can occasionally be off by several times what they show, above all where many bands cross near an edge, as in a supercell."}, "notes": ["Each mass is that of one parabolic band with as many electrons and the same conductivity or Seebeck coefficient.", "The values without an axis are for grains of all orientations side by side.", "While one sign of carrier conducts, the coefficient depends on how the relaxation time changes with energy, and not on its length. The second set of values has scattering in proportion to the density of states, which in doped crystals missed measurements by more, nearly always falling short, and sometimes had the wrong sign.", "The highest power factor is sought among the dopings of 10¹⁷ to 10²¹ per cm³ that give the coefficient the carriers' own sign, and leave the Fermi level within 0.5 eV of the gap.", "Doping only moves the Fermi level in the static crystal's bands, which is crude at 10²¹ per cm³. Phonon drag and polarons are left out, and whether the crystal can be so doped or so heated isn't calculated.", "The remaining notes are on the crystal's structure and ground state.", "The gap of an oxide of Zn, Cd, In or tetravalent Sn in r²SCAN is often half the real one."], "caution": "Some of these results are doubtful; see the notes after them.", "structure": {"cell": {"a": 5.586, "b": 9.935, "c": 3.2}, "sites": [["Cd", "4g", 0.06, 0.3233, 0], ["Sn", "2b", 0, 0, 0.5], ["O", "4g", 0.2343, 0.0408, 0], ["O", "4h", 0.1361, 0.8082, 0.5]], "relaxed_in": "r²SCAN", "starting_structure": "a measured one from the Crystallography Open Database"}, "values": {"net_doping_per_cm3": [1e+18, 1e+19, 1e+20, 1e+21], "seebeck_coefficient_microvolt_per_K": {"300 K": [-292, -119, -30, null], "600 K": [-381, -192, -60, null], "900 K": [-434, -242, -88, null]}, "seebeck_coefficient_with_scattering_by_density_of_states_microvolt_per_K": {"300 K": [-247, -85, -15, null], "600 K": [-332, -149, -32, null], "900 K": [-383, -193, -50, null]}, "seebeck_coefficient_by_axis_microvolt_per_K": {"a": {"300 K": [-292, -119, -31, null], "600 K": [-381, -193, -60, null], "900 K": [-435, -242, -88, null]}, "b": {"300 K": [-291, -118, -30, null], "600 K": [-380, -192, -59, null], "900 K": [-433, -241, -87, null]}, "c": {"300 K": [-292, -119, -30, null], "600 K": [-381, -192, -60, null], "900 K": [-434, -242, -88, null]}}, "conductivity_over_relaxation_time_1e18_per_ohm_m_s": {"300 K": [0.13, 1.3, 11, null], "600 K": [0.13, 1.3, 11, null], "900 K": [0.13, 1.2, 11, null]}, "conductivity_over_relaxation_time_by_axis_1e18_per_ohm_m_s": {"a": {"300 K": [0.13, 1.3, 11, null], "600 K": [0.12, 1.2, 11, null], "900 K": [0.12, 1.2, 11, null]}, "b": {"300 K": [0.14, 1.4, 12, null], "600 K": [0.13, 1.3, 12, null], "900 K": [0.13, 1.3, 11, null]}, "c": {"300 K": [0.13, 1.3, 12, null], "600 K": [0.13, 1.3, 11, null], "900 K": [0.13, 1.2, 11, null]}}, "fermi_level_above_the_conduction_band_bottom_eV": {"300 K": [-0.02, 0.07, 0.35, null], "600 K": [-0.1, 0.04, 0.34, null], "900 K": [-0.2, 0.0, 0.33, null]}, "conductivity_mass_in_electron_masses": {"300 K": [0.21, 0.21, 0.25, null], "600 K": [0.22, 0.22, 0.25, null], "900 K": [0.23, 0.23, 0.25, null]}, "seebeck_mass_in_electron_masses": {"300 K": [0.21, 0.21, 0.22, null], "600 K": [0.21, 0.21, 0.22, null], "900 K": [0.21, 0.21, 0.22, null]}, "highest_power_factor_over_relaxation_time_1e10_W_per_m_K2_s": {"300 K": 1.9, "600 K": 5.1, "900 K": 9.3}, "doping_at_that_power_factor_per_cm3": {"300 K": 8e+18, "600 K": 2e+19, "900 K": 4e+19}, "seebeck_coefficient_at_that_power_factor_microvolt_per_K": {"300 K": -131, "600 K": -133, "900 K": -135}, "gap_of_these_bands_eV": 2.05}, "ground_state": {"method": "r²SCAN", "program": "dft", "energy_above_hull_meV_per_atom": 0, "magnetic_order": "none"}, "notes_on_the_results": {"notes": ["The bands are r²SCAN's, corrected by a fit to HSE06's own levels at 42 k-points. Near the edges the fit misses a point that is left out of it by about 4 meV, on average.", "The bands have a gap of 2.05 eV, against a gap of 1.13 eV in r²SCAN with spin–orbit coupling.", "Within 0.3 eV of their bottom, the conduction bands have minima at Γ (one valley).", "The sums count the calculated bands' states within 1.2 eV of the band edges, with BoltzTraP2's limit on the Fermi function's argument (fd._FD_XMAX) set to 60. For the second set, our script finds the mean squared velocity at each energy in bins of 0.005 meV, on up to eight randomly shifted k-meshes.", "BoltzTraP2 interpolated the bands from 467 k-points that symmetry leaves distinct, and misses further points near the edges by about 2 meV. The crystal's lattice planes lie up to 9.9 Å apart, so each k-point near a band edge was put on a line of 12 across the zone, at right angles to those planes. As a check, the sums were repeated with lines of half as many, and with a Fourier series that is smoother from one line to the next, each time with other random shifts. That changes the given tables of Seebeck coefficients and conductivities by 5% or less, with a coefficient's size taken as at least 86 μV/K and at most 500.", "A null Seebeck coefficient at one doping is where the Fermi level would lie over 0.5 eV beyond the gap, which wasn't calculated."]}, "run_times": {"this_property": ["r²SCAN+SOC single point with band energies, 11 runs (14 atoms, 60 k-points): from 8 s (bands at 12 k-points) to 66 s (bands at 99 k-points) on 16 vCPUs, summing to 4.5 min.", "Gaussian-process model of a hybrid's correction to the bands, 3 runs: 1 to 2 s each on 4 vCPUs (Intel Xeon), summing to 5 s.", "HSE06+SOC single point with band energies, 3 runs (14 atoms, 30 k-points, light settings): from 91 s to 3.9 min (both of those: bands at 9 k-points) on 16 vCPUs, summing to 7.2 min.", "BoltzTraP2, band interpolation and Boltzmann transport, 3 runs (14 atoms, 13 bands): from 20 s to 38 s (both of those: 467 irreducible k-points) on 4 vCPUs (AMD EPYC), summing to 94 s.", "BoltzTraP2, band interpolation and search for valleys (14 atoms, 13 bands, 177 irreducible k-points): 11 s on 4 vCPUs (AMD EPYC).", "Together these used 3.2 vCPU-hours."]}}